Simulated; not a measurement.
{"formula": "Tl2MnNp2S6", "space_group": "C2/m", "property": "band gap", "method": {"name": "HSE06, without phonons or spin–orbit coupling", "program": "dft", "known_error": "We have no test on such magnets, and in our tests on four magnetic dioxides of actinides HSE06 missed the measured gap by 0.3 eV on average."}, "notes": ["Whether the gap is direct is judged in the zone of the magnetic cell, which is twice as large as the crystal's primitive cell and folds its bands.", "Spin–orbit coupling, which is left out, splits a partly filled f shell, and may change this gap markedly.", "The remaining notes are on the crystal's structure and ground state.", "A partly filled 5f shell has several states in r²SCAN, and a calculation can end in one that is up to 0.1 eV per atom above the lowest, with another gap and another ranking of the magnetic orders.", "The ground state's moments on neptunium are the spins alone, without the orbital moments that spin–orbit coupling brings. The real moments on neptunium, and their order, may be quite different, or they may vanish.", "r²SCAN puts the filled 5f levels of neptunium too high and the empty ones too low, so the real gap may be much wider than r²SCAN's.", "r²SCAN+rVV10 can choose the wrong magnetic order, or give one to a crystal that really has none."], "structure": {"cell": {"a": 6.754, "b": 11.692, "c": 7.806, "beta": 106.55}, "sites": [["Tl", "4g", 0, 0.1655, 0], ["Mn", "2c", 0, 0, 0.5], ["Np", "4h", 0, 0.3337, 0.5], ["S", "4i", 0.2581, 0, 0.3092], ["S", "8j", 0.2297, 0.1657, 0.6958]], "relaxed_in": "r²SCAN+rVV10", "starting_structure": "a calculated one from the Alexandria database"}, "values": {"band_gap_eV": 2.0, "gap_type": "indirect", "least_direct_gap_eV": 2.03, "band_gap_with_spin_orbit_eV": null}, "ground_state": {"method": "r²SCAN+rVV10", "program": "dft", "energy_above_hull_meV_per_atom": 56, "band_gap_eV": 0.89, "band_gap_with_spin_orbit_eV": 0.8, "magnetic_order": "antiferromagnetic"}, "notes_on_the_results": {"notes": ["HSE06 with spin–orbit coupling isn't set up here for magnets. The change that the coupling makes in r²SCAN+rVV10 would leave a gap of 1.92 eV, but what it does to this partly filled shell there needn't hold in HSE06."]}, "run_times": {"this_property": ["HSE06 single point with band energies, with its SCF unconverged (22 atoms, 18 k-points, bands at 9 k-points, spin-polarised): 6.3 min on 32 vCPUs (Intel Xeon).", "HSE06 single point with band energies, 2 runs (22 atoms, 18 k-points, bands at 9 k-points, spin-polarised): 24 to 31 min each on 32 vCPUs (Intel Xeon).", "PBEsol+U single point, 2 runs (22 atoms, 6 k-points, spin-polarised): 30 s to 3.9 min each on 4 vCPUs (Intel Xeon).", "PBEsol+U search for the lowest filling of the orbitals (22 atoms, 6 k-points, spin-polarised, light settings): 4.3 min on 4 vCPUs (Intel Xeon).", "Together these used 33 vCPU-hours."]}}